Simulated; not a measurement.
{"formula": "C13H9Cl2N5", "space_group": "P-1", "property": "effective masses", "method": {"name": "r²SCAN+rVV10 without spin–orbit coupling or phonons, as the bare bands' conductivity masses, averaged over each edge's carriers at 300 K", "program": "The DFT code and BoltzTraP2 26.3.1"}, "notes": ["A carrier's mass is the harmonic mean over directions.", "The distance to the next band is the least at one k-point, among the states within 0.1 eV of the edge.", "A density-of-states mass gives the effective density of states at 300 K, and can lie under the conductivity mass where a band isn't parabolic.", "Coordinates of k are in the reciprocal axes of the conventional cell.", "The remaining notes are on the crystal's structure and ground state.", "In a crystal of molecules, the gap in r²SCAN+rVV10 was typically 35 to 45% narrower than by G₀W₀ in our tests."], "values": {"electron_mass_mₑ": 5.7, "electron_masses_by_direction_mₑ": {"at 23° from the normal to the bc plane": 4.1, "at 15° from [110]": 4.7, "at 7° from c": 15}, "electron_density_of_states_mass_mₑ": 6.0, "effective_density_of_conduction_states_at_300_K_per_cm3": 3.7e+20, "conduction_bottom_at": "zone-boundary point k = (0.5, 0, 0)", "distance_to_the_next_conduction_band_eV": 0.03, "hole_mass_mₑ": 7.5, "hole_masses_by_direction_mₑ": {"at 5° from [10−1]": 4.2, "at 10° from b": 8.7, "at 23° from [1−11]": 24}, "hole_density_of_states_mass_mₑ": 6.0, "effective_density_of_valence_states_at_300_K_per_cm3": 3.7e+20, "valence_top_at": "Γ", "distance_to_the_next_valence_band_eV": 0.09}, "structure": {"cell": {"a": 7.117, "b": 9.721, "c": 9.872, "alpha": 80.91, "beta": 69.21, "gamma": 78.13}, "sites": [["C", "2i", 0.0256, 0.3185, 0.122], ["C", "2i", 0.0345, 0.8129, 0.0414], ["C", "2i", 0.0904, 0.2109, 0.0304], ["C", "2i", 0.1228, 0.1188, 0.579], ["C", "2i", 0.1637, 0.5947, 0.8582], ["C", "2i", 0.1861, 0.9836, 0.634], ["C", "2i", 0.2227, 0.7274, 0.0227], ["C", "2i", 0.2212, 0.2291, 0.5765], ["C", "2i", 0.2864, 0.6192, 0.9323], ["C", "2i", 0.3447, 0.9576, 0.6905], ["C", "2i", 0.3801, 0.2039, 0.6325], ["C", "2i", 0.4177, 0.438, 0.6907], ["C", "2i", 0.4388, 0.0685, 0.6922], ["H", "2i", 0.016, 0.1025, 0.888], ["H", "2i", -0.0033, 0.1399, 0.5379], ["H", "2i", 0.1129, 0.8964, 0.6338], ["H", "2i", 0.111, 0.4492, 0.7499], ["H", "2i", 0.1771, 0.334, 0.5296], ["H", "2i", 0.2386, 0.1465, 0.0161], ["H", "2i", 0.3205, 0.7444, 0.0792], ["H", "2i", 0.394, 0.8526, 0.7344], ["H", "2i", 0.4327, 0.5528, 0.9172], ["N", "2i", 0.2223, 0.4824, 0.7715], ["N", "2i", 0.2634, 0.5788, 0.4262], ["N", "2i", 0.3125, 0.6911, 0.4477], ["N", "2i", 0.4248, 0.4952, 0.3416], ["N", "2i", 0.4842, 0.3148, 0.6279], ["Cl", "2i", 0.1808, 0.3491, 0.2116], ["Cl", "2i", 0.3744, 0.9619, 0.2276]], "relaxed_in": "r²SCAN+rVV10", "starting_structure": "a measured one from the Crystallography Open Database"}, "ground_state": {"method": "r²SCAN+rVV10", "program": "dft", "energy_above_hull_meV_per_atom": 361, "magnetic_order": "none"}, "notes_on_the_results": {"notes": ["The remaining notes are on the crystal's structure and ground state.", "Its volume ends 7% smaller than in the measured structure from which it began. The calculation leaves out thermal and zero-point expansion."], "on_the_method": {"known_error": "We have no test on crystals of molecules or on bands as narrow as its electrons' and holes', whose masses depend strongly on the functional, and whose real carriers often hop as small polarons."}}, "run_times": {"this_property": ["r²SCAN+rVV10 single point with band energies, 5 runs (58 atoms, 18 k-points): from 19 s (bands at 27 k-points) to 91 s (bands at 320 k-points) on 16 vCPUs (Intel Xeon), summing to 4.2 min.", "BoltzTraP2, band interpolation and Boltzmann transport (58 atoms, 6 bands, 336 irreducible k-points): 5 s on 4 vCPUs (Intel Xeon).", "Together these used 67 vCPU-minutes."]}}